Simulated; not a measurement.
{"formula": "PdPt3As", "space_group": "Cmcm", "property": "orbital make-up of the electronic states", "method": {"name": "r²SCAN, with Löwdin's projections of the states", "program": "our DFT code", "known_error": "In our tests on 61 crystals, our DFT code and VASP agreed within 0.05 eV on a centre and 1 point on a share nine times in ten, but another choice of orbitals often changes a share by 10 to 60% of itself, and typically moves a centre by 0.1 eV, or by 0.3 for an early metal's d and 0.7 for a metal's p."}, "notes": ["Our DFT code projects the states on free atoms' orbitals, made orthogonal by Löwdin's method, and our own script averages over energy, so counts and shares are approximate.", "A shell's centre is the mean energy of the middle 80% of its filled states, over all its element's atoms, and its marks are the means around their 10% and 90% points. Its count includes its share of the bonds, so a formally empty shell has one too.", "Energies are from the Fermi level, and states are counted down to −12 eV, or −17 for As 4s and As 4p. A shell may have gaps between its marks, so its centre is a mean and needn't be a level. Weight in a distant band can pull a mark far out, and the centre too.", "Densities of states are of both spins, and are converged to about 5%, except beside narrow peaks and in dips. Those at the Fermi level are averaged over about 0.1 eV, so beside a steep edge they take in its tail.", "The rest of the states lies in shells that aren't named, such as most elements' outer s, or in no orbital, as between the atoms. Most metals' empty p shells aren't projected on, so their neighbours' counts and shares take in part of that weight.", "These states are calculated without spin–orbit coupling, which would split Pt 5d."], "values": {"filled_shells": {"Pd 4d": {"electrons_per_atom": 9.2, "centre_eV": -2.95, "lower_mark_eV": -5.4, "upper_mark_eV": -1.1}, "Pt 5d": {"electrons_per_atom": 9.0, "centre_eV": -3.28, "lower_mark_eV": -5.8, "upper_mark_eV": -1.0}, "As 4s": {"electrons_per_atom": 1.6, "centre_eV": -12.78, "lower_mark_eV": -13.7, "upper_mark_eV": -4.6}, "As 4p": {"electrons_per_atom": 3.3, "centre_eV": -5.92, "lower_mark_eV": -7.7, "upper_mark_eV": -2.2}}, "states_at_the_fermi_level_per_eV_per_atom": 0.47, "mean_states_per_eV_per_atom_in_ranges_from_the_fermi_level": {"−1.5 to 0 eV": 1.05, "−0.3 to 0 eV": 0.54, "0 to 0.3 eV": 0.46, "0 to 1.5 eV": 0.43}, "shares_at_the_fermi_level_percent": {"Pt 5d": 57, "Pd 4d": 15, "As 4p": 10, "As 4s": 4, "the rest": 14}, "states_at_the_fermi_level_per_eV_per_atom_of_its_element": {"Pd 4d": 0.34, "Pt 5d": 0.45, "As 4s": 0.089, "As 4p": 0.22}}, "structure": {"cell": {"a": 4.063, "b": 10.346, "c": 7.691}, "sites": [["Pd", "4c", 0, 0.1465, 0.25], ["Pt", "4c", 0, 0.8515, 0.25], ["Pt", "8f", 0, 0.3492, 0.5019], ["As", "4c", 0, 0.4972, 0.25]], "relaxed_in": "r²SCAN", "starting_structure": "a calculated one from the Alexandria database"}, "ground_state": {"method": "r²SCAN", "program": "our DFT code", "energy_above_hull_meV_per_atom": 41, "magnetic_order": "none"}, "notes_on_the_results": {"notes": ["Within 1.5 eV of the Fermi level the density of states, per eV and atom and averaged over about 0.1 eV, is highest (1.54) at −1.40 eV. Within 1.5 eV of the Fermi level it is lowest (0.35) at +0.85 eV."]}, "run_times": {"this_property": ["Our DFT code, r²SCAN single point with density of states (10 atoms, 405 k-points, 2,601-point k-mesh for the density of states): 36 s on 16 vCPUs (AMD EPYC)."]}}